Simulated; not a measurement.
{"formula": "Cd2Mn(PO4)2", "space_group": "P-1", "property": "magnetic ground state among collinear orders", "method": {"name": "r²SCAN+U (U = 1.7 eV on Mn)", "program": "dft", "known_error": "On oxides and halides with a U in our tests, it told rightly whether a magnet has a net moment or is an antiferromagnet in 158 of 184, missed measured ordered moments by 0.3 μB on average, and gave an order to 10 of 11 that really have none. Its competing phases and elements may have used any of our builds. Put on one zero, their energies agreed within 0.13 meV per atom in nine of ten, but about one magnetic run in fifty ended in another state."}, "notes": ["The moments are spins alone, and a site's is that within a sphere whose radius is about 0.4 of its atom's shortest bond.", "In our tests on oxides of divalent Mn or Ni, the gap in r²SCAN with a U was mostly too narrow, by up to 1.8 eV."], "caution": "Some of these results are doubtful; see the notes after them.", "values": {"magnetic_order": "ferromagnetic", "kind_of_order_is_decided_in_this_method": false, "net_moment_μB_per_formula_unit": 5.0, "magnetisation_T": 0.35, "site_moments_μB": {"Mn": 4.22}, "list_of_orders": [{"order": "spins opposed in all of the Mn–Mn pairs at 5.19 Å, none at 5.24 Å and none at 6.88 Å", "energy_meV_per_magnetic_atom": -0.1}, {"order": "spins opposed in all of the Mn–Mn pairs at 5.19 Å, none at 5.24 Å and all at 6.88 Å", "energy_meV_per_magnetic_atom": -0.1}, {"order": "spins opposed in none of the Mn–Mn pairs at 5.19 Å, all at 5.24 Å and none at 6.88 Å", "energy_meV_per_magnetic_atom": -0.1}, {"order": "spins opposed in none of the Mn–Mn pairs at 5.19 Å, all at 5.24 Å and all at 6.88 Å", "energy_meV_per_magnetic_atom": -0.1}, {"order": "parallel spins", "energy_meV_per_magnetic_atom": 0}]}, "structure": {"cell": {"a": 5.187, "b": 5.237, "c": 6.881, "alpha": 79.62, "beta": 87.49, "gamma": 65.24}, "sites": [["Cd", "2i", 0.3, 0.2524, 0.301], ["Mn", "1a", 0, 0, 0], ["P", "2i", 0.3509, 0.3743, 0.7884], ["O", "2i", 0.156, 0.6944, 0.7291], ["O", "2i", 0.2459, 0.238, -0.0265], ["O", "2i", 0.3429, 0.6584, 0.1752], ["O", "2i", 0.3584, 0.2042, 0.6245]], "relaxed_in": "r²SCAN+U (U = 1.7 eV on Mn)", "starting_structure": "a calculated one from the Open Quantum Materials Database"}, "ground_state": {"method": "r²SCAN+U", "program": "dft", "energy_above_hull_meV_per_atom": 21}, "notes_on_the_results": {"notes": ["By their coarse meshes of k-points, the list's energies can be several meV off.", "The lowest orders that were compared lie within 1 meV per magnetic atom of each other, so in this method the crystal would order only below about 10 K, if at all, unless other pairs of spins couple more strongly.", "The crystal's relaxation moved far from the starting structure.", "The magnetic order is undecided, since the lowest states are too close to rank with confidence. One of them has opposed spins and no net moment, and the values are for another.", "No state is clearly lower than this one, of those found from 12 collinear starts. The list's distances and energies, per Mn, are from rougher runs with fewer k-points, on the structure relaxed from parallel spins. With the full k-points, and relaxed only where that promised a gain, the best other state lies 0.1 meV per Mn lower. That is so slight that parallel spins are shown by convention. The gap depends on the order: in r²SCAN+U and on the same k-points, another state, with opposed spins and no net moment, has a gap that is 0.07 eV wider. The list leaves out further states, from 0.0 up."]}}